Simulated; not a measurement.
{"formula": "Ca4GaBi", "space_group": "C2/c", "property": "orbital make-up of the electronic states", "method": {"name": "r²SCAN, with Löwdin's projections of the states", "program": "our DFT code", "known_error": "In our tests on 61 crystals, our DFT code and VASP agreed within 0.05 eV on a centre and 1 point on a share nine times in ten, but another choice of orbitals often changes a share by 10 to 60% of itself, and typically moves a centre by 0.1 eV, or by 0.3 for an early metal's d and 0.7 for a metal's p."}, "notes": ["Our DFT code projects the states on free atoms' orbitals, made orthogonal by Löwdin's method, and our own script averages over energy, so counts and shares are approximate.", "A shell's centre is the mean energy of the middle 80% of its filled states, over all its element's atoms, and its marks are the means around their 10% and 90% points. Its count includes its share of the bonds, so a formally empty shell has one too.", "Energies are from the Fermi level, and states are counted down to −17 eV. A shell may have gaps between its marks, so its centre is a mean and needn't be a level. Weight in a distant band can pull a mark far out, and the centre too.", "Densities of states are of both spins, and are converged to about 5%, except beside narrow peaks and in dips. Those at the Fermi level are averaged over about 0.1 eV, so beside a steep edge they take in its tail.", "The rest of the states lies in shells that aren't named, such as most elements' outer s, or in no orbital, as between the atoms. Most metals' empty p shells aren't projected on, so their neighbours' counts and shares take in part of that weight.", "The empty d shell of Ca is projected on for the shares, and not for the counts.", "The d shell of Ca is wide enough to take in part of the neighbours' states, so its weight at the Fermi level can be too high.", "These states are calculated without spin–orbit coupling, which would split Bi 6p."], "caution": "The crystal's structure or ground state is in some doubt; see the notes after the results.", "structure": {"cell": {"a": 9.75, "b": 14.113, "c": 6.686, "beta": 120.11}, "sites": [["Ca", "8f", 0.117, 0.1728, 0.0881], ["Ca", "8f", 0.2103, 0.4373, 0.2915], ["Ga", "4e", 0, 0.0008, 0.25], ["Bi", "4e", 0, 0.6349, 0.25]], "relaxed_in": "r²SCAN", "starting_structure": "a calculated one from the Alexandria database"}, "values": {"filled_shells": {"Ga 4s": {"electrons_per_atom": 1.6, "centre_eV": -5.8, "lower_mark_eV": -6.9, "upper_mark_eV": -3.1}, "Ga 4p": {"electrons_per_atom": 3.6, "centre_eV": -1.18, "lower_mark_eV": -3.2, "upper_mark_eV": -0.4}, "Bi 6s": {"electrons_per_atom": 1.9, "centre_eV": -11.06, "lower_mark_eV": -11.2, "upper_mark_eV": -9.9}, "Bi 6p": {"electrons_per_atom": 4.9, "centre_eV": -2.57, "lower_mark_eV": -3.4, "upper_mark_eV": -1.3}}, "states_at_the_fermi_level_per_eV_per_atom": 0.18, "mean_states_per_eV_per_atom_in_ranges_from_the_fermi_level": {"−1.5 to 0 eV": 0.56, "−0.3 to 0 eV": 0.25, "0 to 0.3 eV": 0.34, "0 to 1.5 eV": 0.81}, "shares_at_the_fermi_level_percent": {"Ca 3d": 53, "Ga 4p": 19, "Bi 6p": 3, "Ga 4s": 2, "Bi 6s": 1, "the rest": 22}, "states_at_the_fermi_level_per_eV_per_atom_of_its_element": {"Ca 3d": 0.14, "Ga 4s": 0.025, "Ga 4p": 0.2, "Bi 6s": 0.012, "Bi 6p": 0.035}}, "ground_state": {"method": "r²SCAN", "program": "our DFT code", "energy_above_hull_meV_per_atom": 56, "magnetic_order": "ferromagnetic", "kind_of_order_is_decided_in_this_method": false}, "notes_on_the_results": {"notes": ["Within 1.5 eV of the Fermi level the density of states, per eV and atom and averaged over about 0.1 eV, is highest (1.19) at +1.25 eV. Within 1.5 eV of the Fermi level it is lowest (0.16) at −0.05 eV.", "The remaining notes are on the crystal's structure and ground state.", "The magnetic order is undecided, since a rougher run with opposed spins, which are slight within the atomic spheres, ended near or below parallel spins and wasn't followed up. DFT often gives a metal weak moments that the real one lacks, so this one's may not be real."]}, "run_times": {"this_property": ["Our DFT code, r²SCAN single point with density of states, 2 runs (12 atoms, 150 k-points, 972-point k-mesh for the density of states, spin-polarised): 2.1 to 2.4 min each on 16 vCPUs (AMD EPYC).", "Of these, the runs added for the analysis of the shells (methods run: r²SCAN) used 38 vCPU-minutes.", "Of these, the runs added for the analysis of the Fermi level (methods run: r²SCAN) used 34 vCPU-minutes.", "A calculation may also rest on runs that weren't added for it."]}}